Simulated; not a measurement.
{"formula": "Sr4FeNbO8", "space_group": "Cmmm", "property": "lattice thermal conductivity", "of": {"temperature_K": 600}, "method": {"name": "the phonons' Boltzmann equation with three-phonon, four-phonon and isotope scattering but none by spins, and wave-like tunnelling between branches, on forces from r²SCAN+U", "program": "The DFT code, phono3py 4.13 and FourPhonon 1.3, with our own scripts for the force constants", "known_error": "In our tests near 300 K, some in PBEsol, crystals that were too anharmonic for this method or had imaginary modes came out at 0.3 to 4 times the measured value."}, "notes": ["The crystal is taken as perfectly ordered, and any mixing of its elements on one kind of site, as in a solid solution, would usually lower the conductivity, and greatly if their masses differ widely.", "The forces are those of the antiferromagnetic state that was calculated, at 0 K. Heat that the spins carry is left out, and so is their scattering of phonons. That scattering would lower the lattice's part, above all where the spins are disordered. In our test at 300 K, MnF₂, MnO and MnTe, and NiO and Fe₂O₃ with a U, came out at 0.7 to 1.4 times their measured conductivities, but Cr₂O₃ at 3.4 times.", "An element's sites are numbered in the order in which the structure lists them.", "Wavevectors q are in the reciprocal axes of the conventional cell. After ≡ comes the shortest equivalent one.", "The remaining notes are on the crystal's structure and ground state.", "In our tests on oxides, the gap in r²SCAN with a U missed measured ones by 0.5 eV on average, and was about as often too wide as too narrow.", "r²SCAN+U can choose the wrong magnetic order, or give one to a crystal that really has none."], "caution": "Some of these results are doubtful; see the notes after them.", "values": {"conductivity_W_per_m_K": null}, "structure": {"cell": {"a": 5.593, "b": 12.662, "c": 5.589}, "sites": [["Sr", "4i", 0, 0.3525, 0], ["Sr", "4j", 0, 0.1448, 0.5], ["Fe", "2a", 0, 0, 0], ["Nb", "2c", 0.5, 0, 0.5], ["O", "4i", 0, 0.1617, 0], ["O", "4j", 0, 0.34, 0.5], ["O", "8o", 0.2521, 0, 0.2535]], "relaxed_in": "r²SCAN+U (U = 2.5 eV on Fe)", "starting_structure": "a guess, made by putting other elements into another crystal's structure, and relaxing or resizing it with learned potentials"}, "ground_state": {"method": "r²SCAN+U", "program": "dft", "energy_above_hull_meV_per_atom": 0, "magnetic_order": "antiferromagnetic"}, "notes_on_the_results": {"notes": ["The conductivity isn't settled, since at 600 K the calculated widths of its phonons are on average 17.4% of their frequencies, counting none as over 100%, and we trust this perturbation theory only up to 8%. Without four-phonon scattering, whose calculated rates are unsure once they are so high, the mean width would be 8.9%. The fitted force constants give no imaginary phonon.", "The solution itself came to 1.42 W/(m K), as a mean over directions. That and the figures below may be far off, and count as no values. In our tests, crystals that were too anharmonic mostly came out at 0.4 to 0.9 times their measured conductivities, but CuI at 4 times. The force constants were fitted to the forces in 50 randomly displaced supercells, with Born charges found by perturbation theory with PBEsol+U, on the crystal as relaxed in that, with a U of 3.5 eV on Fe.", "By direction, the solution came to 1.56 W/(m K) along a, 1.14 along b and 1.57 along c.", "The heat capacity is 2.78 MJ/(m³ K). In displacements as large as classical thermal motion's, the cubic forces are 20% of the harmonic ones. The strongest bonds set that figure, which says little of a loosely held atom. Over all the modes, most of which carry little heat, the phonons' widths are on average 17.4% of their frequencies, and would be 8.9% without four-phonon scattering. Four-phonon collisions make 35% of the scattering of those that carry the heat.", "Half of the heat is carried by phonons below 175 cm⁻¹, and nine tenths below 530, in a spectrum that reaches 831. Half is carried by free paths of over 0.80 nm, in modes that hold 4.5% of the heat capacity. Half is carried by phonons that are faster than 3.2 km/s, and half by those that live longer than 0.26 ps. These medians follow whichever modes still carry the heat, so more scattering can raise them.", "By frequency, in steps of 100 cm⁻¹ from zero, the shares of the heat are 33, 22, 18, 13, 2, 7 and 3%, with 3% above 700. By branch, counted from the lowest at each wavevector, the first 6 carry 7, 11, 1, 13, 2 and 1%, and the other 36 together 67%.", "These are the 8 modes with the largest shares of the heat on this mesh of 486 wavevectors, each with its number of equivalent wavevectors, its frequency, speed and lifetime, and their joint share: branch 4 at q = (0, 0, 1/9), ×2, 42 cm⁻¹, 6.0 km/s, 5.4 ps, 3.8%; branch 1 at q = (1/9, 0, 0), ×2, 24 cm⁻¹, 3.6 km/s, 12 ps, 3.2%; branch 4 at q = (1/9, 0, 0), ×2, 42 cm⁻¹, 6.0 km/s, 4.3 ps, 3.0%; branch 4 at q = (0, 1/3, 0), ×2, 58 cm⁻¹, 6.5 km/s, 2.2 ps, 2.6%; branch 2 at q = (0, 0, 1/9), ×2, 26 cm⁻¹, 3.7 km/s, 9.3 ps, 2.5%; branch 4 at q = (1/9, 0, 1/9), ×4, 60 cm⁻¹, 5.8 km/s, 1.4 ps, 1.7%; branch 2 at q = (0, 1/3, 0), ×2, 30 cm⁻¹, 3.2 km/s, 5.7 ps, 1.7%; branch 2 at q = (1/9, 1/3, 1/9), ×8, 46 cm⁻¹, 3.2 km/s, 2.1 ps, 1.6%. The modes nearest Γ also stand for the longer waves that the mesh misses, so their shares, and those of the lowest frequencies, depend on the mesh. The four-phonon rates are sampled at random, so the lifetime and share of a mode that is scattered mostly that way can be far off.", "It would be 41% higher without four-phonon scattering, the same with one isotope of each element, and 1% lower by relaxation times, which treat every collision as resisting the flow. Tunnelling between modes gives 51% of it, or 0.72 W/(m K), which is left out of the shares of the heat above. Our own correction for the longest sound waves, which phono3py's mesh samples poorly, gives 4% of the conductivity. In grains of 100 nm, whose walls scatter every phonon, it is 1.38 W/(m K), or 97% as much. That includes 0.72 W/(m K) of tunnelling, which was calculated again with the walls' scattering added to the modes' widths. Of the heat in those grains, tunnelling aside, half is carried below 189 cm⁻¹ and nine tenths below 543, and the lowest three branches carry 17%. With tunnelling, the conductivity within such a grain is 1.52 W/(m K) along a, 1.12 along b and 1.51 along c. Tunnelling isn't calculated again for the mean values without four-phonon scattering and with one isotope of each element, but is held at 0.72 W/(m K).", "By the fitted force constants, the lowest optical mode at Γ is 16 cm⁻¹, moving the atoms mostly along c, with 66% of its kinetic energy on O (29% on O1 and 19% on O3) and 34% on Sr (30% on Sr2); and the lowest mode of the waves that double the cell, at the zone-boundary point q = (1, 0, 0) ≡ (0, 1, 0), is 29 cm⁻¹, moving the atoms mostly along a, with 66% of its kinetic energy on O (25% on O1 and 21% on O2) and 34% on Sr (29% on Sr1). Under 40 cm⁻¹ the fit can be off by tens of cm⁻¹, and can hide a weak instability. A mode can be low because its atoms are heavy, so these shares needn't show which atom is held most loosely.", "At 600 K its phonons are strongly damped. Heat then also shifts their frequencies, which is left out, and can change the value by a third or more.", "In its harmonic spectrum, by frozen waves, a mode at Γ or on the zone's boundary is too soft, beside the calculation's noise, to be sure of its frequency or that it's real."]}, "run_times": {"this_property": ["Drawing of randomly displaced supercells: 3 s on 4 vCPUs (AMD EPYC).", "r²SCAN+U single point, 54 runs (spin-polarised): from 12 s (84 atoms, 2 k-points) to 90 s (112 atoms, 2×2×2 k-mesh) on 16 vCPUs (AMD EPYC), summing to 33 min.", "PBEsol+U single point (28 atoms, 24 k-points, spin-polarised): 20 s on 4 vCPUs (AMD EPYC).", "PBEsol+U single point (28 atoms, 135 k-points, spin-polarised): 21 s on 16 vCPUs (AMD EPYC).", "PBEsol+U relaxation (28 atoms, 24 k-points, spin-polarised, 5 steps): 15 s on 16 vCPUs (AMD EPYC).", "PBEsol+U single point with band energies, 2 runs (28 atoms, 135 k-points, spin-polarised): 28 s (bands at 46 k-points) and 31 s (bands at 30 k-points) on 16 vCPUs (AMD EPYC).", "PBEsol+U DFPT permittivity and Born charges with their ground state (28 atoms, 45 k-points, further k-points of its own for the field's response, spin-polarised): 74 s on 16 vCPUs (AMD EPYC).", "phono3py and FourPhonon, phonon Boltzmann transport with three-phonon scattering and randomly sampled four-phonon processes, after a fit of force constants to given forces (14 atoms, 486 three-phonon q-points): 4.7 min on 16 vCPUs (AMD EPYC).", "Together these used 11 vCPU-hours."]}}